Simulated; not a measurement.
{"material": "amorphous Si₇₄Y₁₅Ca₁₁ oxynitride with 48% N", "nominal_atomic_percent": {"Ca": 4.46, "N": 28.52, "O": 30.89, "Si": 30.04, "Y": 6.09}, "how_its_cells_were_made": "The learned potential PET-MAD-S 1.6 cooled 6 melts of about 99 atoms (starting temperature 3500 to 4000 K) at 77 to 88 K/ps, with its pressure corrected to DFT's, to 45% of their starting temperature, and then to 300 K in a few ps. VASP, in r²SCAN+rVV10 without spin, then relaxed each glass's atoms and volume at 0 K. Springs kept the hot anions from pairing. So fast a quench leaves more disorder than a real glass has, and the composition may really crystallise or unmix.", "cell": "Number 4 of 6. One cell's values scatter about the glass's.", "atoms_in_the_cell": {"Ca": 5, "N": 28, "O": 30, "Si": 29, "Y": 6}, "structure": {"method": "A learned potential's quench, last relaxed in r²SCAN+rVV10 by our DFT code.", "cubic_cell_side_angstrom": 10.737, "positions_angstrom": {"Ca": [[4.09, 2.04, 3.6], [6.02, 8.87, 2.72], [1.69, 5.63, 10.61], [4.36, 4.22, 0.38], [10.02, 8.59, 2.28]], "N": [[2.58, 8.26, 10.69], [2.06, 3.6, 3.43], [2.32, 3.06, 6.37], [8.81, 3.72, 1.44], [10.02, 1.04, 9.26], [0.26, 1.99, 2.1], [6.32, 10.56, 1.02], [6.47, 5.39, 1.86], [3.68, 8.78, 2.62], [6.41, 7.93, 0.35], [4.76, 0.68, 7.4], [7.45, 5.25, 10.29], [6.69, 4.99, 7.59], [2.18, 0.39, 3.06], [5.41, 7.34, 7.39], [9.53, 5.11, 7.86], [7.78, 7.04, 5.97], [2.16, 6.12, 4.39], [8.64, 1.91, 3.55], [0.27, 9.77, 0.38], [8.88, 6.68, 1.44], [0.92, 6.79, 6.69], [3.07, 6.09, 1.68], [8.18, 4.09, 5.5], [0.14, 4.45, 5.4], [6.16, 2.85, 0.92], [0.47, 4.97, 1.75], [0.36, 7.12, 9.44]], "O": [[1.17, 9.64, 8.65], [6.02, 5.53, 4.82], [8.12, 3.14, 9.05], [5.48, 8.16, 4.87], [10.35, 10.43, 3.63], [8.48, 9.62, 10.22], [4.29, 4.54, 3.28], [6.3, 3.28, 3.7], [4.54, 5.92, 9.44], [10.18, 7.0, 4.42], [7.01, 1.51, 5.47], [3.5, 9.02, 7.12], [1.58, 4.8, 8.41], [9.56, 9.09, 6.01], [4.08, 10.56, 4.82], [2.73, 1.11, 9.31], [9.72, 2.45, 7.09], [2.19, 3.23, 0.69], [4.14, 1.33, 1.42], [6.12, 9.72, 9.09], [8.96, 0.89, 0.99], [0.57, 1.84, 4.82], [2.1, 0.28, 6.48], [8.2, 8.74, 3.86], [2.12, 8.86, 4.79], [5.32, 1.42, 9.77], [6.76, 9.64, 6.56], [3.9, 5.28, 7.0], [3.84, 3.27, 8.57], [7.64, 0.85, 7.97]], "Si": [[5.6, 1.3, 0.67], [1.17, 3.44, 1.96], [6.37, 8.06, 6.21], [9.61, 4.03, 6.45], [0.99, 8.66, 9.95], [9.67, 10.71, 10.55], [0.67, 6.09, 5.17], [3.09, 7.75, 1.49], [4.15, 1.64, 8.72], [6.32, 10.7, 7.75], [7.23, 4.05, 0.87], [1.34, 3.28, 5.02], [5.88, 4.81, 3.35], [0.31, 6.09, 8.11], [8.83, 1.85, 8.42], [7.98, 4.75, 8.75], [2.94, 9.8, 3.75], [3.63, 10.51, 6.43], [6.91, 9.51, 10.62], [7.21, 5.41, 5.96], [9.25, 2.12, 2.02], [9.62, 5.21, 1.59], [0.64, 0.92, 3.46], [7.58, 2.71, 4.56], [2.84, 4.13, 7.52], [2.78, 5.22, 3.15], [7.3, 6.55, 0.74], [5.22, 5.77, 7.96], [8.95, 7.89, 5.07]], "Y": [[2.11, 0.79, 0.78], [0.91, 9.03, 6.63], [3.62, 7.27, 5.65], [1.08, 1.42, 7.92], [4.45, 8.21, 9.27], [8.52, 0.04, 4.88]]}}, "density": {"method": "The volume that VASP's r²SCAN+rVV10 gave after the learned potential's quench.", "known_error": "It was 4% from the measured density (root mean square) in 45 oxide glasses and dense films.", "g_per_cm3": 3.25}, "thermal_conductivity": {"method": "Calculated by the harmonic theory of Allen and Feldman, in r²SCAN+rVV10 without spin, by our plane-wave PAW DFT code. That relaxed the cell's atoms again at its volume, to 0.003 eV/Å, and found its force constants by perturbation theory, at 500 eV and Γ. They were interpolated to 4×4×4 wavevectors, with the long-ranged forces of the Born charges. A mode's diffusivity sums its couplings to the others by the heat flux, and we gave that sum's delta function a Gaussian's standard deviation of 1.5 meV, which is four spacings of the lower half of the modes. The modes have Bose–Einstein statistics, and the structure is frozen at every temperature. Anharmonicity, the long free paths of sound waves, any electrons' heat and a film's interfaces are left out.", "known_error": "It usually reads low, and it failed its check on films. For about 55 bulk oxide glasses at room temperature, it gave a median 0.8 of the measured value, and 0.65 to 1.1 for eight in ten. About a quarter of those were measured as diffusivities, which we multiplied by our own heat capacities. For 19 oxide and nitride films the median was 0.8 too, but that range was 0.5 to 1.6, and it predicted the changes between one laboratory's films no better than assuming none. In–Zn and In–Ga–Zn oxides read 0.45 to 0.75, and no oxide of Hf or Zr could be checked. Other temperatures are nearly unchecked, and the cold values can be much lower still, as Si₃N₄'s was at 100 K.", "at_300_k_w_per_m_k": 0.997, "along_x_y_and_z_at_300_k_w_per_m_k": [0.994, 1.08, 0.919], "by_temperature_w_per_m_k": {"100 K": 0.446, "150 K": 0.656, "200 K": 0.807, "250 K": 0.916, "300 K": 0.997, "400 K": 1.1, "500 K": 1.17, "600 K": 1.21}}, "dielectric_response": {"method": "Perturbation theory in r²SCAN+rVV10 by our DFT code, on a shifted 2×2×2 mesh, with the ions' part from the harmonic modes at Γ. One soft mode can dominate that part in a cell.", "known_error": "These weren't themselves checked against measurements. In 356 oxide cells both constants were a median 2% above those of a method in VASP, whose static constant erred by about 25% against measured oxides. That one was 1.6 to 1.8 times too high for five of nine films with much La or Zr, and only 0.4 to 0.6 of the four highest measured constants, those of Nb₂O₅, SrTa₂O₆, LaLuO₃ and a bismuth borate.", "electronic_dielectric_constant": 3.47, "static_dielectric_constant": 10.9, "mean_born_charges_e": {"Ca": 2.43, "N": -2.36, "O": -2.03, "Si": 3.21, "Y": 3.63}}, "run_times": ["r²SCAN+rVV10 relaxation, perturbation theory with a field and Allen–Feldman sums in our DFT code (98 atoms): 378 s on 16 vCPUs (AMD EPYC)."]}